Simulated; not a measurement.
{"formula": "Sc2NiAl3", "space_group": "P6_3/mmc", "property": "plasma frequency and Fermi velocity", "method": {"name": "r²SCAN", "program": "The DFT code and BoltzTraP2 26.3.1", "known_error": "In our tests on 28 metals, its plasma frequencies missed the measured ones by 13% in the median and were mostly too high, most of all in the magnets Fe and FeSn, at 1.7 and 2.6 times the measured."}, "notes": ["BoltzTraP2 interpolated the bands from 1440 irreducible k-points. The sums over the Fermi surface are at 300 K, without spin–orbit coupling. The plasma frequency is Drude's, unscreened. All electrons are taken to have one mean free path λ, which isn't calculated. Correlations that make electrons heavier are left out.", "These are the figures of the magnetic order that is given, and can change much with that order."], "caution": "The crystal's structure or ground state is in some doubt; see the notes after the results.", "structure": {"cell": {"a": 5.289, "c": 8.227}, "sites": [["Sc", "4f", "1/3", "2/3", 0.0616], ["Ni", "2a", 0, 0, 0], ["Al", "6h", 0.8344, 0.6688, 0.25]], "relaxed_in": "r²SCAN", "starting_structure": "a calculated one from the Alexandria database"}, "values": {"plasma_frequency_eV": 2.74, "rms_fermi_velocity_1e5_m_per_s": 2.64, "resistivity_times_mean_free_path_1e-16_ohm_m2": 19.1, "lowest_plasma_frequency_eV": 2.45, "highest_plasma_frequency_eV": 3.25, "resistivity_times_mean_free_path_along_best_axis_1e-16_ohm_m2": 13.3, "resistivity_times_mean_free_path_along_worst_axis_1e-16_ohm_m2": 24.4, "spin_polarisation_of_current_percent": 50}, "ground_state": {"method": "r²SCAN", "program": "dft", "energy_above_hull_meV_per_atom": 13, "magnetic_order": "ferromagnetic", "kind_of_order_is_decided_in_this_method": false}, "notes_on_the_results": {"notes": ["The plasma frequency is 2.45 eV in the ab plane and 3.25 along c, with a root mean square of 2.74.", "The resistivity times λ is 24.4 × 10⁻¹⁶ Ω m² in the ab plane and 13.3 along c, with a harmonic mean of 19.1.", "The mean plasma frequency is 2.37 eV for the majority spin and 1.38 eV for the minority spin, which add in squares. In these sums the two spins have 0.48 and 0.21 states per eV and atom, with root-mean-square velocities of 2.73 and 2.42 × 10⁵ m/s. With one relaxation time, the current's spin polarisation is 50%, in favour of the majority spin.", "The remaining notes are on the crystal's structure and ground state.", "The magnetic order is undecided, since the lowest states are too close to rank with confidence. DFT often gives a metal weak moments that the real one lacks, so this one's may not be real."]}, "run_times": {"this_property": ["r²SCAN single point with band energies, 10 runs (12 atoms, 600 k-points, spin-polarised): from 16 s (bands at 48 k-points) to 53 s (bands at 720 k-points) on 16 vCPUs (AMD EPYC), summing to 5.1 min.", "BoltzTraP2, band interpolation and Boltzmann transport, 5 runs (12 atoms): from 5 s (16 bands, 48 irreducible k-points) to 27 s (17 bands, 1,440 irreducible k-points) on 4 vCPUs (AMD EPYC), summing to 50 s.", "Together these used 84 vCPU-minutes."]}}